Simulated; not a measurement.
{"formula": "Pd8Al2Si", "space_group": "C2/m", "property": "Bader charges", "method": {"name": "r²SCAN, with Bader's analysis of the density", "program": "our DFT code", "known_error": "In our tests on over 100 crystals, our DFT code's and VASP's mean charges of an element differed by 0.01 e in the median, and by about 0.3 e at most, in perchlorates, where our DFT code's match a calculation with all the electrons."}, "notes": ["Sites are numbered by element in the order of the structure's list, and are given only where an element's atoms differ by 0.05 e or more.", "A Bader charge is not an oxidation state: in a salt it's usually smaller, and in an alloy it also counts how the atoms share the space.", "Our own script averages the atoms' charges, and gives any maximum of the density on a bond between two like atoms of a non-metal or metalloid to those atoms.", "Electrons between the atoms, as in an electride, count as an atom's unless the density has a maximum there."], "structure": {"cell": {"a": 15.37, "b": 4.028, "c": 5.459, "beta": 105.79}, "sites": [["Pd", "4i", 0.099, 0, 0.4361], ["Pd", "4i", 0.1515, 0, 0.9685], ["Pd", "4i", 0.2851, 0, 0.6937], ["Pd", "4i", 0.4762, 0, 0.2344], ["Al", "4i", 0.3173, 0, 0.2756], ["Si", "2a", 0, 0, 0]], "relaxed_in": "r²SCAN", "starting_structure": "a calculated one from the Alexandria database"}, "values": {"mean_charges_e": {"Pd": -0.61, "Al": 1.94, "Si": 1.01}, "charges_of_unlike_sites_e": {"Pd1": -0.42, "Pd2": -0.85, "Pd3": -0.71, "Pd4": -0.47}, "mean_basin_volumes_Å3": {"Pd": 17.6, "Al": 5.9, "Si": 9.9}}, "ground_state": {"method": "r²SCAN", "program": "our DFT code", "energy_above_hull_meV_per_atom": 38, "magnetic_order": "none"}, "run_times": {"this_property": ["Our DFT code, r²SCAN single point with Bader charges (11 atoms, 576 k-points): 19 s on 16 vCPUs (AMD EPYC)."]}}